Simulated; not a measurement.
{"title": "The resistivity that dilute Si adds to IrAl", "method": "Plane-wave PAW DFT in our DFT code, at 570 eV with a Fermi–Dirac smearing of 0.1 eV. In a small cell of 64 sites, r²SCAN relaxed each defect from one or more shaken starts with no symmetry, and the lowest end was searched for lower electronic and magnetic states in each functional but LAK, which is run without spin, and only where r²SCAN finds no moment. A moment that gains under 0.01 eV is dropped. That form, and up to two within 0.2 eV of it, were then relaxed with their symmetry held in a large cell of 216 sites at the crystal's own lattice, which chose between them. The resistivity is that of a lone defect in the infinite metal, to all orders in the large cell's self-consistent potential (on 4×4×4 k-points), and is averaged over its equivalent sites and orientations. One at.% is one defect for each 100 of the crystal's atoms. PBEsol, RPBE and LAK take the same structure, scaled to their own volume of the crystal. It's the cold, dilute limit, with no phonons, clusters or Kondo effect, and with no spin–orbit coupling unless that is named.", "our tests": "In our r²SCAN tests on about ten symmetric defects in six good metals, a denser mesh or a smearing of 0.04 eV changed the resistivity by at most 2%, and a cell of half the size by at most 4% (or 5% for one very weak scatterer). On 28 impurities' places, about twice as many fresh starts of the same kinds found nothing lower by more than about 0.01 eV, but other kinds of start often did. The functionals' spread is no bound on the error. Where H, B, C, N, O, F, P, S, Cl or Ar stands for a host atom, it was also searched from farther off that site. That found a lower form or pair at about one site in five, as their records say. Other guests had that search only in a few roomy hosts. About 600 of the searched sites also had a wider search in VASP, which led to a still lower form or pair at about 4% of them, so some of the rest probably have one too.", "lab check": "This method passed its lab check on elemental metals. The main method differed from the measured residual resistivities of 67 solutes and vacancies, in 12 elemental metals, by 30% on average, where our limit for passing is 35%. The 6 vacancies were off by a factor of 1.6 on average (5 too high), and the 12 solutes in cobalt by a factor of 1.6 on average (11 too low). The worst was a magnetic solute, too low by a factor of 4.9 in r²SCAN, but within a quarter in three other functionals. The main method differed from 6 less certain values, among them Ru's only two, by a factor of 2.3 on average. We found no measurement for Rh, Ir or a compound.", "host": {"formula": "IrAl", "structure": "CsCl type", "space group": "Pm-3m (221)", "a, b and c in r²SCAN, Å": [2.994, 2.994, 2.994]}, "defects": [{"defect": "Si on the Ir site", "the added resistivity in the dilute limit, in µΩ·cm per at.%, as a mean over directions": {"r²SCAN": 39.3, "PBEsol": 35.8, "RPBE": 34.5, "LAK": 41.0}, "the methods' range, as % of their mean": 17, "that resistivity from the small cell, in r²SCAN": {"relaxed": 42.2, "with the host's atoms left on their sites": 42.6, "relaxed, with spin–orbit coupling": 55.1}, "the relaxed defect, in r²SCAN": {"nearest atoms' distances from it, Å (and those of their sites in the perfect crystal)": ["8 Al at 2.61 (2.59)", "6 Ir at 2.99 (2.99)"], "largest move of a host atom, Å": 0.02, "swelling of the crystal at a fixed number of sites, Å³, from the stress": 2.4, "Bader charge, e": -0.91, "host atoms' median Bader charges, e": {"Ir": -2.32, "Al": 2.33}}, "search": {"starts": 1}, "doubts": ["Some of these results are doubtful; see the notes after them."], "notes_on_the_results": {"doubts": ["Spin–orbit coupling, which these values lack, raises the small cell's by 31%."]}}, {"defect": "Si on the Al site", "the added resistivity in the dilute limit, in µΩ·cm per at.%, as a mean over directions": {"r²SCAN": 1.1, "PBEsol": 1.02, "RPBE": 1.04, "LAK": 1.18}, "the methods' range, as % of their mean": 15, "that resistivity from the small cell, in r²SCAN": {"relaxed": 1.27, "with the host's atoms left on their sites": 1.78, "relaxed, with spin–orbit coupling": 1.44}, "the relaxed defect, in r²SCAN": {"nearest atoms' distances from it, Å (and those of their sites in the perfect crystal)": ["8 Ir at 2.55 (2.59)", "6 Al at 3.02 (2.99)"], "largest move of a host atom, Å": 0.05, "swelling of the crystal at a fixed number of sites, Å³, from the stress": -0.6, "Bader charge, e": 1.26, "host atoms' median Bader charges, e": {"Ir": -2.33, "Al": 2.33}}, "search": {"starts": 1}}], "where it sits": {"about": "Each place's energy over the lowest one's, in eV, with any host atom that it replaces returned to the crystal. Vibrations are left out, and this doesn't say how much dissolves. The energies depend on the host's chemical potentials, and are given at the two outer bounds, where one of its own point defects costs nothing. A compound that forms a second phase first can stop an eV or more short of either. A functional is left out if those defects lack it, or if in it they would form by themselves. A place that is lowest at both bounds is lowest at any composition, and otherwise these don't settle it.", "at the bound that is rich in Ir": {"on the Ir site": {"PBEsol": 2.74}, "on the Al site": {"PBEsol": 0.0}}, "at the bound that is rich in Al": {"on the Ir site": {"PBEsol": 2.41}, "on the Al site": {"PBEsol": 0.0}}, "halfway between those": {"on the Ir site": {"PBEsol": 2.58}, "on the Al site": {"PBEsol": 0.0}}}, "series": ["The resistivity of Si in place of an atom in conductors for wiring", "The resistivity of foreign atoms on the Ir site of IrAl", "The resistivity of foreign atoms on the Al site of IrAl"], "structures, in r²SCAN": {"crystal": {"primitive vectors, Å": [[2.9939, 0.0, 0.0], [0.0, 2.9939, 0.0], [0.0, 0.0, 2.9939]], "atoms, Å": ["Ir 0 0 0", "Al 1.497 1.497 1.497"], "supercell, in primitive vectors": [[3, 3, 3], [-3, 3, -3], [-3, -3, 3]]}, "Si on the Ir site": {"place in the crystal, Å": [0.0, 0.0, 0.0], "nearest atoms, from there": ["Si 0 0 0", "Al 1.509 -1.509 -1.509", "Al -1.509 1.509 1.509", "Al 1.509 1.509 1.509", "Al 1.509 1.509 -1.509", "Al 1.509 -1.509 1.509", "Al -1.509 -1.509 -1.509", "Al -1.509 -1.509 1.509", "Al -1.509 1.509 -1.509", "Ir 2.987 0 0", "Ir -2.987 0 0", "Ir 0 0 2.987", "Ir 0 0 -2.987", "Ir 0 2.987 0", "Ir 0 -2.987 0", "Ir 0 2.998 -2.998", "Ir 0 -2.998 2.998", "Ir 0 -2.998 -2.998", "Ir 2.998 2.998 0", "Ir 2.998 -2.998 0", "Ir 2.998 0 2.998", "Ir 2.998 0 -2.998", "Ir -2.998 0 2.998", "Ir -2.998 2.998 0", "Ir 0 2.998 2.998", "Ir -2.998 -2.998 0", "Ir -2.998 0 -2.998"]}, "Si on the Al site": {"place in the crystal, Å": [1.497, 1.497, 1.497], "nearest atoms, from there": ["Si 0 0 0", "Ir 1.47 -1.47 -1.47", "Ir 1.47 1.47 -1.47", "Ir 1.47 -1.47 1.47", "Ir -1.47 -1.47 -1.47", "Ir -1.47 -1.47 1.47", "Ir -1.47 1.47 -1.47", "Ir -1.47 1.47 1.47", "Ir 1.47 1.47 1.47", "Al 3.022 0 0", "Al -3.022 0 0", "Al 0 0 3.022", "Al 0 0 -3.022", "Al 0 3.022 0", "Al 0 -3.022 0", "Al 0 2.992 -2.992", "Al 0 -2.992 2.992", "Al 0 -2.992 -2.992", "Al 2.992 2.992 0", "Al 2.992 -2.992 0", "Al 2.992 0 2.992", "Al 2.992 0 -2.992", "Al -2.992 0 2.992", "Al -2.992 2.992 0", "Al 0 2.992 2.992", "Al -2.992 -2.992 0", "Al -2.992 0 -2.992"]}}, "run_times": ["r²SCAN relaxation of the perfect crystal in our DFT code (2 atoms): 7 s on 8 vCPUs (AMD EPYC).", "r²SCAN relaxations from several starts, without symmetry, in our DFT code, 2 runs (64 atoms): 523 to 534 s each on 16 vCPUs (AMD EPYC 9755, Intel Xeon 6975P-C).", "r²SCAN search for lower electronic states in our DFT code, 2 runs (64 atoms): 316 to 537 s each on 16 vCPUs (Intel Xeon, Intel Xeon 6975P-C).", "PBEsol stresses of the perfect crystal, for its volume, in our DFT code (2 atoms): 11 s on 8 vCPUs (AMD EPYC).", "PBEsol search for lower electronic states in our DFT code, 2 runs (64 atoms): 117 to 263 s each on 16 vCPUs (AMD EPYC 9755, Intel Xeon 6975P-C).", "RPBE stresses of the perfect crystal, for its volume, in our DFT code (2 atoms): 11 s on 8 vCPUs (AMD EPYC).", "RPBE search for lower electronic states in our DFT code, 2 runs (64 atoms): 66 to 74 s each on 16 vCPUs (AMD EPYC).", "r²SCAN relaxation in our DFT code, 2 runs (216 atoms): 104 to 115 s each on 16 vCPUs (Intel Xeon 6975P-C).", "r²SCAN residual resistivity in our DFT code, 6 runs (64 to 216 atoms): 32 to 653 s each on 16 vCPUs (AMD EPYC 9755, Intel Xeon, Intel Xeon 6975P-C).", "PBEsol residual resistivity in our DFT code, 2 runs (216 atoms): 461 to 574 s each on 16 vCPUs (AMD EPYC 9755).", "RPBE residual resistivity in our DFT code, 2 runs (216 atoms): 352 to 549 s each on 16 vCPUs (Intel Xeon, Intel Xeon 6975P-C).", "LAK stresses of the perfect crystal, for its volume, in our DFT code (2 atoms): 12 s on 8 vCPUs (AMD EPYC).", "LAK residual resistivity in our DFT code, 2 runs (216 atoms): 333 to 528 s each on 16 vCPUs (Intel Xeon).", "r²SCAN+SOC residual resistivity in our DFT code, 2 runs (64 atoms): 148 to 347 s each on 16 vCPUs (AMD EPYC, Intel Xeon 6975P-C).", "r²SCAN single point on the perfect supercell in our DFT code, 2 runs (64 to 216 atoms): 9 to 33 s each on 16 vCPUs (AMD EPYC).", "PBEsol single point on the perfect supercell in our DFT code (216 atoms): 27 s on 16 vCPUs (AMD EPYC).", "RPBE single point on the perfect supercell in our DFT code (216 atoms): 29 s on 16 vCPUs (AMD EPYC).", "r²SCAN stresses of the perfect crystal, for its volume, in our DFT code (2 atoms): 9 s on 8 vCPUs (AMD EPYC)."]}